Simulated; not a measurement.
{"formula": "Hg3CdS4", "space_group": "I-42m", "property": "dielectric response", "method": {"name": "r²SCAN perturbation theory for the field, and r²SCAN+rVV10 finite displacements for the vibrations, at 0 K", "program": "dft", "known_error": "In our tests against measurements, in r²SCAN, electronic permittivities were typically 5% off (81 crystals)."}, "notes": ["The remaining notes are on the crystal's structure and ground state.", "The ground state's two gaps alone don't show whether spin–orbit coupling has inverted the bands."], "caution": "Some of these results are doubtful; see the notes after them.", "structure": {"cell": {"a": 5.885, "c": 11.762}, "sites": [["Hg", "2a", 0, 0, 0], ["Hg", "4d", 0, 0.5, 0.25], ["Cd", "2b", 0, 0, 0.5], ["S", "8i", 0.2484, 0.2484, 0.3758]], "relaxed_in": "r²SCAN+rVV10", "starting_structure": "a calculated one from the Alexandria database"}, "values": {"static_permittivity": null, "electronic_permittivity": null, "ionic_permittivity": null, "refractive_index": null, "principal_refractive_indices": null, "birefringence": null, "reflectance_below_the_gap": null, "electronic_polarisability_Å3_per_formula_unit": null, "static_permittivity_tensor": null, "electronic_permittivity_tensor": null, "born_charges_e": null, "infrared_active_frequencies_cm-1": null, "permittivity_that_each_adds": null, "other_optical_frequencies_cm-1": null, "highest_polar_longitudinal_frequency_cm-1": null}, "ground_state": {"method": "r²SCAN+rVV10", "program": "dft", "energy_above_hull_meV_per_atom": 35, "magnetic_order": "none"}, "notes_on_the_results": {"notes": ["The numbers that follow are only as calculated, and are too unsure to count as results. In r²SCAN+rVV10 the least direct gap is only 0.20 eV, which is too small for us to rely on the response to a field. The response to a field didn't converge with the k-points. The DFT code puts the error of ε∞ at 4.3.", "Electronic permittivity ε∞, with the ions held: 9.68 in the plane of a and b and 9.66 along c, with a mean of 9.67. Well below the gap and above the vibrations, the mean gives a refractive index of 3.110, and the birefringence is 0.003, with the lower index for a field along c.", "Born charges in e, as means over directions: Hg1 +2.83, Hg2 +2.85, Cd +2.33, S −2.72.", "Static permittivity, with the ions free and the cell held: 19.5 in the plane of a and b and 19.4 along c, with a mean of 19.5. Of the 9.80 that the ions add to the mean permittivity, 4.87 comes from the vibration at 186 cm⁻¹ (kinetic energy 82% S) and 2.43 from that at 186 cm⁻¹ (81% S and 11% Cd). The lowest vibration that adds 0.1 or more is at 19 cm⁻¹ (86% Hg), and adds 0.59. The polar vibrations' mean frequency, weighted by what each adds and taken over inverse squares, is 59 cm⁻¹.", "Optical vibrations at Γ, without the longitudinal shift, in cm⁻¹: 19* (×2), 23, 36*, 42* (×2), 104* (×2), 111*, 186* (×2), 186*, 261* (×2), 267, 271, 274* (×2), 277, 282, 285*. Those marked * are infrared-active. The lowest optical vibration's kinetic energy is 86% Hg, and the highest one's 92% S. With the field that a long polar wave brings, the highest frequency in any direction is 287 cm⁻¹.", "The lowest frequency is too near zero to tell whether the crystal would distort, since for such a vibration a real one under 20 cm⁻¹ can't be told from an imaginary one.", "Spin–orbit coupling may invert the bands, and these values, which leave it out, could then be far off.", "The remaining notes are on the crystal's structure and ground state.", "In r²SCAN+rVV10, a gap as narrow as this crystal's is often half the real one, or less."]}, "run_times": {"this_property": ["r²SCAN+rVV10 finite-difference Γ-point phonons with their ground state (8 atoms, 200 k-points): 2.2 min on 16 vCPUs (AMD EPYC).", "r²SCAN DFPT permittivity and Born charges with their ground state, 2 runs (8 atoms): 28 min (200 k-points, 6,240-point k-mesh for the field's response in a reduced basis) and 44 min (800 k-points, 13,600-point k-mesh for the field's response in a reduced basis) on 32 vCPUs.", "Together these used 39 vCPU-hours."]}}